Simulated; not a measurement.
{"formula": "Ba5Pd2Au", "space_group": "I4/mcm", "property": "relaxed structure and formation energy", "method": {"name": "r²SCAN", "program": "dft", "known_error": "On alloys and other crystals with few anions or none in our tests, it missed measured formation enthalpies by 0.05 eV per atom and volumes by 1.5% on average. Its competing phases and elements may have used any of our builds. Put on one zero, their energies agreed within 0.13 meV per atom in nine of ten, but about one magnetic run in fifty ended in another state."}, "notes": ["A learned potential took the relaxation's first steps, and DFT finished it. No distortion of lower symmetry was looked for, except any that an order of spins or orbitals brings, so the crystal may be unstable against one.", "The values with spin–orbit coupling rest on a further run, with no atom moved. All the others leave it out.", "The hull is built from a list of measured and predicted phases of these elements, in the same method. Most of those were relaxed by a learned potential and then loosely by DFT, which in a few left the potential's cell as it was.", "In our tests the cohesive energies of 22 transition metals missed by 0.4 eV per atom on average, and a compound carries its elements' errors in proportion.", "The states at the Fermi level are averaged over about 0.1 eV.", "A label such as Ba1 counts that element's sites, in the structure's order.", "The formation energy is relative to bcc Ba, fcc Pd (ferromagnetic in r²SCAN, unlike the real metal; the moments lower that metal by about 10 meV per Pd atom) and fcc Au.", "Our list of phases has no other structure of this formula, so none was compared."], "structure": {"cell": {"a": 8.49, "c": 16.064}, "sites": [["Ba", "4c", 0, 0, 0], ["Ba", "16l", 0.1737, 0.6737, 0.1378], ["Pd", "8h", 0.3816, 0.8816, 0], ["Au", "4a", 0, 0, 0.25]], "relaxed_in": "r²SCAN", "before_relaxation": {"source": "a guess, made by putting other elements into another crystal's structure, and relaxing or resizing it with learned potentials", "space_group": "I4/mcm", "cell": {"a": 8.455, "c": 15.926}, "sites": [["Ba", "4c", 0, 0, 0], ["Ba", "16l", 0.1718, 0.6718, 0.1397], ["Pd", "8h", 0.3817, 0.8817, 0], ["Au", "4a", 0, 0, 0.25]]}}, "values": {"formation_energy_eV_per_atom": -0.51, "energy_above_hull_meV_per_atom": 26, "cohesive_energy_eV_per_atom": 3.24, "band_gap_eV": 0.0, "states_at_fermi_level_per_eV_per_atom": 0.61, "unenhanced_sommerfeld_coefficient_mJ_per_K2_per_mol_of_atoms": 1.45, "density_g_per_cm3": 6.29, "volume_Å3_per_atom": 36.19, "magnetic_order": "none", "formation_energy_with_spin_orbit_eV_per_atom": -0.509, "band_gap_with_spin_orbit_eV": 0.0, "states_at_fermi_level_with_spin_orbit_per_eV_per_atom": 0.63, "dimensions_of_bonding": 3, "is_polar": false, "nearest_neighbours_Å": {"Pd–Pd": 2.84, "Ba–Pd": 3.34, "Ba–Au": 3.62}, "neighbours": {"Ba1": "4 Pd at 3.39 Å, 8 Ba at 3.84 Å and 2 Au at 4.02 Å", "Ba2": "3 Pd (1 at 3.34 and 2 at 3.36 Å), 2 Au at 3.62 Å and 4 Ba (2 at 3.84, 1 at 4.05 and 1 at 4.17 Å)", "Pd": "1 Pd at 2.84 Å and 8 Ba (2 at 3.34, 4 at 3.36 and 2 at 3.39 Å)", "Au": "10 Ba (8 at 3.62 and 2 at 4.02 Å)"}, "lowest_mixture_of_other_formulas": [{"formula": "Ba2Pd", "space_group": "R3m", "share_of_atoms": 0.75, "formation_energy_eV_per_atom": -0.452, "structure_is_from": "OQMD"}, {"formula": "BaAu", "space_group": "Pnma", "share_of_atoms": 0.25, "formation_energy_eV_per_atom": -0.789, "structure_is_from": "the Materials Project"}], "energy_above_that_mixture_meV_per_atom": 26}, "notes_on_the_results": {"notes": ["The relaxed crystal is itself among the listed phases, one built by analogy with a form of Sr₅Pd₂Au.", "No lower state came from starting with parallel spins. The relaxation ended with a net 0.36 μB in its cell of 16 atoms, which counts as only a trace, so the final run had no spin."]}, "run_times": {"relaxation_and_ground_state": ["The learned potential PET-MAD, first guess at the structure, which DFT may not use (16 atoms): 10 s on 4 vCPUs (AMD EPYC).", "r²SCAN single point, 2 runs (16 atoms): 12 s (75 k-points, light settings) and 36 s (16 k-points, spin-polarised) on 4 vCPUs (Intel Xeon).", "r²SCAN single point, 2 runs (16 atoms, 75 k-points, spin-polarised, light settings): 13 to 21 s each on 16 vCPUs (Intel Xeon).", "r²SCAN relaxation, 3 runs (16 atoms): from 21 s (147 k-points, 3 steps) to 80 s (75 k-points, spin-polarised, 6 steps) on 16 vCPUs (Intel Xeon), summing to 2.9 min.", "r²SCAN single point with band energies (16 atoms, 75 k-points, bands at 61 k-points): 38 s on 16 vCPUs (Intel Xeon).", "r²SCAN single point with density of states (16 atoms, 32 k-points, 256-point k-mesh for the density of states): 15 s on 16 vCPUs (Intel Xeon).", "r²SCAN+SOC single point with density of states (16 atoms, 32 k-points, 256-point k-mesh for the density of states): 46 s on 16 vCPUs (Intel Xeon).", "Together these used 85 vCPU-minutes."]}}